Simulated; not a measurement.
{"formula": "NaBa2Ni3O6", "space_group": "C2/m", "property": "refractive index and optical absorption", "method": {"name": "r²SCAN+U by independent particles, moved to HSE06's gap, without excitons, local fields, phonons or spin–orbit coupling", "program": "dft", "known_error": "We have no test on magnets, and in our tests on 54 other crystals with direct gaps over 1.2 eV, it missed the refractive index measured below the gap by 3% on average."}, "notes": ["The onsets share the error of HSE06's gap. In our tests on 44 magnetic insulators of 3d metals, HSE06 missed the measured gap, mostly an edge of absorption, by 0.7 eV on average, and was usually too wide.", "Coordinates of k are in the reciprocal axes of the conventional cell.", "The remaining notes are on the crystal's structure and ground state.", "In our tests on oxides, the gap in r²SCAN with a U missed measured ones by 0.5 eV on average, and was about as often too wide as too narrow.", "r²SCAN+U can choose the wrong magnetic order, or give one to a crystal that really has none.", "With a U, an order of the d orbitals can distort a crystal far more than it really does."], "caution": "Some of these results are doubtful; see the notes after them.", "structure": {"cell": {"a": 8.275, "b": 11.229, "c": 8.228, "beta": 119.15}, "sites": [["Na", "4i", 0.1781, 0, 0.3458], ["Ba", "4g", 0, 0.2717, 0], ["Ba", "4h", 0, 0.2515, 0.5], ["Ni", "4i", 0.1926, 0, 0.9942], ["Ni", "4i", 0.2002, 0, 0.7126], ["Ni", "4i", 0.4959, 0, 0.2865], ["O", "8j", 0.0993, 0.1112, 0.8054], ["O", "8j", 0.1864, 0.388, 0.3666], ["O", "8j", 0.1969, 0.3899, 0.8179]], "relaxed_in": "r²SCAN+U (U = 2.4 eV on Ni)", "starting_structure": "a measured one from the Crystallography Open Database"}, "values": {"refractive_index_at_long_wavelengths": 2.19, "electronic_permittivity": 4.81, "refractive_index_at_589_nm": 2.39, "refractive_index_at_589_nm_by_polarisation": {"nearly perpendicular to the ab plane": 2.49, "along b": 2.28, "at 6° from a": 2.58}, "birefringence_at_long_wavelengths": 0.187, "birefringence_at_589_nm": 0.293, "abbe_number": null, "onset_of_direct_absorption_at_1_per_μm_eV": 1.95, "onset_above_band_gap_eV": 0.04, "onset_of_direct_absorption_at_10_per_μm_eV": 2.02, "direct_absorption_at_589_nm_per_μm": 14, "efficiency_of_an_ideal_solar_cell_0.5_μm_thick_by_direct_absorption_percent": 22.6}, "ground_state": {"method": "r²SCAN+U", "program": "dft", "energy_above_hull_meV_per_atom": 5, "magnetic_order": "ferromagnetic", "kind_of_order_is_decided_in_this_method": false}, "notes_on_the_results": {"notes": ["Every transition is moved up by 1.16 eV, which makes the least direct gap 1.94 eV, as in HSE06. The band gap in HSE06 is 1.90 eV, and without phonons nothing is absorbed between the two.", "The transition across r²SCAN+U's least direct gap, at a point near k = (0.34, 0, 0.26), is forbidden or nearly so: its Kane energy 2|p|²/m is under 0.01 eV. No transition at that point up to 3.0 eV higher has a mean Kane energy of 1 eV. But absorption is strong just above that gap, so the transition across the least direct gap doesn't describe the edge.", "Some polarisation reaches 1 per μm at 1.94 eV, and at 2.27 eV all of them do, a spread of 0.33 eV. The first polarisation lies at 15° from c and the last along b, 90° apart.", "Up to 9 eV, the mean ε₂, smoothed by 0.1 eV, has peaks of 2.3 at 2.1 eV, 1.4 at 3.4 eV, 5.4 at 5.7 eV and 4.3 at 7.3 eV.", "Light of 589 nm lies above the direct gap, so the index there is the real part of a complex one, which we haven't tested and which can change fast with the wavelength. The mean index doesn't rise from 656 nm to 486, where it is 2.54 and 2.19, so it has no Abbe number.", "Sunlight (AM1.5G) offers 16.9 mA/cm² above the band gap of 1.90 eV, of which a film 500 nm thick on a mirror, with no reflection at its front, absorbs 15.3. With only the radiative loss of a perfect absorber with that gap, a film's efficiency would be 22.6%. That is as uncertain as the absorption near the edge.", "The shift exceeds the gap that it corrects, so the strength of the absorption near the edge is uncertain. Where that absorption is strong, the index is uncertain too, even at long wavelengths. In a magnet one shift for all transitions is crude, and those within an ion's own shell, which colour many such crystals, are missing.", "The remaining notes are on the crystal's structure and ground state.", "The crystal's relaxation began in space group Fmmm with 24 atoms in the primitive cell, and didn't keep that symmetry.", "The magnetic order is undecided, since the lowest states are too close to rank with confidence.", "The gap depends on the order: in r²SCAN+U and on the same k-points, another state, with opposed spins and no net moment, has a gap that is 0.08 eV wider."]}, "run_times": {"this_property": ["HSE06 single point with band energies (24 atoms, 3×3×3 k-mesh, bands at 10 k-points, spin-polarised): 74 s on 16 vCPUs (AMD EPYC).", "r²SCAN+U single point with independent-particle optics (24 atoms, 160 k-points, 242 bands, k·p interpolation between the k-points, spin-polarised): 2.5 min on 16 vCPUs (AMD EPYC).", "r²SCAN+U single point with independent-particle optics (24 atoms, 160 k-points, 1 k-point for the optics, 81 empty bands, spin-polarised): 2.2 min on 16 vCPUs (AMD EPYC).", "Together these used 94 vCPU-minutes."]}}